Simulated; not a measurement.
{"series": "Ions by the loss of H from SiH₄₋ₙ(SiH3)ₙ, in the gas", "what_changes": "the number of H ligands that SiH3 replaces, n", "about": "These values are gathered from the members' own records, and the series may have further members that aren't given here. A pair of members is compared in the methods that have both. The methods disagree on it if two put it in opposite orders, each by more than any stated margin, and it's otherwise too close to tell if one is within that margin. Signs are counted likewise. A percentage is null where the mean size is within the margin. Agreement between methods doesn't show that they're right.", "quantities": [{"quantity": "the threshold at 0 K of dissociative attachment, with the electron on what is lost, in eV", "methods_and_checks": ["A threshold is the least energy that an electron has to bring for the parts at rest, with no barrier or resonance calculated, and a negative one means that the step gives out energy. Single points in PySCF, in a triple-zeta basis with diffuse functions (quadruple zeta for CCSD(T)), on ωB97X-D3(BJ) structures, with a shared spin–orbit shift and, unless the value is vertical, zero-point energy. A member may never have been made. Each ion has the lowest form that any start reached. Other isomers weren't searched for, and may lie lower. Thresholds of attachment aren't checked against measurements."], "members": [{"member": "e⁻ + SiH4 → SiH3 + H⁻", "ωB97M-V": 3.16, "PBE0-D3(BJ)": 3.12, "r²SCAN-D4": 3.03, "B2GP-PLYP-D3(BJ)": 3.31, "CCSD(T)": 3.17}, {"member": "e⁻ + Si2H6 → Si2H5 + H⁻", "ωB97M-V": 3.03, "PBE0-D3(BJ)": 3.0, "r²SCAN-D4": 2.91, "B2GP-PLYP-D3(BJ)": 3.18, "CCSD(T)": 3.05}, {"member": "e⁻ + Si3H8 → SiH(SiH3)2 + H⁻", "ωB97M-V": 2.92, "PBE0-D3(BJ)": 2.9, "r²SCAN-D4": 2.8, "B2GP-PLYP-D3(BJ)": 3.07, "CCSD(T)": 2.95}, {"member": "e⁻ + i-Si4H10 → Si(SiH3)3 + H⁻", "ωB97M-V": 2.83, "PBE0-D3(BJ)": 2.81, "r²SCAN-D4": 2.71, "B2GP-PLYP-D3(BJ)": 2.97, "CCSD(T)": 2.85}], "agreement": {"margin": 0.05, "all methods": {"on_each_member's_sign": {"agree": 4, "disagree": 0}, "on_each_pair's_order": {"agree": 6, "disagree": 0}}, "PBE0-D3(BJ) against ωB97M-V": {"on_each_member's_sign": {"agree": 4, "disagree": 0}, "on_each_pair's_order": {"agree": 6, "disagree": 0}, "mean_difference": -0.0275, "mean_absolute_difference_as_percent_of_the_mean_size": 0.9, "mean_absolute_difference_in_changes_between_members_as_percent_of_their_mean_size": 6.4}, "r²SCAN-D4 against ωB97M-V": {"on_each_member's_sign": {"agree": 4, "disagree": 0}, "on_each_pair's_order": {"agree": 6, "disagree": 0}, "mean_difference": -0.123, "mean_absolute_difference_as_percent_of_the_mean_size": 4.1, "mean_absolute_difference_in_changes_between_members_as_percent_of_their_mean_size": 2.7}, "B2GP-PLYP-D3(BJ) against ωB97M-V": {"on_each_member's_sign": {"agree": 4, "disagree": 0}, "on_each_pair's_order": {"agree": 6, "disagree": 0}, "mean_difference": 0.148, "mean_absolute_difference_as_percent_of_the_mean_size": 4.9, "mean_absolute_difference_in_changes_between_members_as_percent_of_their_mean_size": 2.7}, "CCSD(T) against ωB97M-V": {"on_each_member's_sign": {"agree": 4, "disagree": 0}, "on_each_pair's_order": {"agree": 6, "disagree": 0}, "mean_difference": 0.02, "mean_absolute_difference_as_percent_of_the_mean_size": 0.7, "mean_absolute_difference_in_changes_between_members_as_percent_of_their_mean_size": 5.5}}}, {"quantity": "the threshold at 0 K of dissociative ionisation, in eV", "methods_and_checks": ["A threshold is the least energy that an electron has to bring for the parts at rest, with no barrier or resonance calculated, and a negative one means that the step gives out energy. Single points in PySCF, in a triple-zeta basis with diffuse functions (quadruple zeta for CCSD(T)), on ωB97X-D3(BJ) structures, with a shared spin–orbit shift and, unless the value is vertical, zero-point energy. A member may never have been made. Each ion has the lowest form that any start reached. Other isomers weren't searched for, and may lie lower. The check that follows covers only the members that are marked as within it. On 16 measured thresholds of dissociative ionisation (of halomethanes, three hydrides and three carbonyls), ωB97M-V is off by a mean of 0.25 eV (2.1%), which passes the limit of 3% that was set beforehand, as do its trends."], "members": [{"member": "e⁻ + SiH4 → SiH3⁺ + H + 2 e⁻", "ωB97M-V": 11.89, "PBE0-D3(BJ)": 11.93, "r²SCAN-D4": 12.05, "B2GP-PLYP-D3(BJ)": 11.83, "CCSD(T)": 11.99}, {"member": "e⁻ + Si2H6 → Si2H5⁺ + H + 2 e⁻", "ωB97M-V": 11.3, "PBE0-D3(BJ)": 11.32, "r²SCAN-D4": 11.43, "B2GP-PLYP-D3(BJ)": 11.24, "CCSD(T)": 11.4}, {"member": "e⁻ + Si3H8 → SiH(SiH3)2⁺ + H + 2 e⁻", "ωB97M-V": 10.94, "PBE0-D3(BJ)": 10.94, "r²SCAN-D4": 11.05, "B2GP-PLYP-D3(BJ)": 10.88, "CCSD(T)": 11.05}, {"member": "e⁻ + i-Si4H10 → Si(SiH3)3⁺ + H + 2 e⁻", "ωB97M-V": 10.73, "PBE0-D3(BJ)": 10.69, "r²SCAN-D4": 10.79, "B2GP-PLYP-D3(BJ)": 10.65, "CCSD(T)": 10.83}], "agreement": {"margin": 0.05, "all methods": {"on_each_member's_sign": {"agree": 4, "disagree": 0}, "on_each_pair's_order": {"agree": 6, "disagree": 0}}, "PBE0-D3(BJ) against ωB97M-V": {"on_each_member's_sign": {"agree": 4, "disagree": 0}, "on_each_pair's_order": {"agree": 6, "disagree": 0}, "mean_difference": 0.005, "mean_absolute_difference_as_percent_of_the_mean_size": 0.2, "mean_absolute_difference_in_changes_between_members_as_percent_of_their_mean_size": 6.8}, "r²SCAN-D4 against ωB97M-V": {"on_each_member's_sign": {"agree": 4, "disagree": 0}, "on_each_pair's_order": {"agree": 6, "disagree": 0}, "mean_difference": 0.115, "mean_absolute_difference_as_percent_of_the_mean_size": 1.0, "mean_absolute_difference_in_changes_between_members_as_percent_of_their_mean_size": 8.3}, "B2GP-PLYP-D3(BJ) against ωB97M-V": {"on_each_member's_sign": {"agree": 4, "disagree": 0}, "on_each_pair's_order": {"agree": 6, "disagree": 0}, "mean_difference": -0.065, "mean_absolute_difference_as_percent_of_the_mean_size": 0.6, "mean_absolute_difference_in_changes_between_members_as_percent_of_their_mean_size": 1.6}, "CCSD(T) against ωB97M-V": {"on_each_member's_sign": {"agree": 4, "disagree": 0}, "on_each_pair's_order": {"agree": 6, "disagree": 0}, "mean_difference": 0.103, "mean_absolute_difference_as_percent_of_the_mean_size": 0.9, "mean_absolute_difference_in_changes_between_members_as_percent_of_their_mean_size": 0.8}}}, {"quantity": "the threshold at 0 K of dissociative attachment, with the electron on what remains, in eV", "methods_and_checks": ["A threshold is the least energy that an electron has to bring for the parts at rest, with no barrier or resonance calculated, and a negative one means that the step gives out energy. Single points in PySCF, in a triple-zeta basis with diffuse functions (quadruple zeta for CCSD(T)), on ωB97X-D3(BJ) structures, with a shared spin–orbit shift and, unless the value is vertical, zero-point energy. A member may never have been made. Each ion has the lowest form that any start reached. Other isomers weren't searched for, and may lie lower. Thresholds of attachment aren't checked against measurements."], "members": [{"member": "e⁻ + SiH4 → SiH3⁻ + H", "ωB97M-V": 2.47, "PBE0-D3(BJ)": 2.39, "r²SCAN-D4": 2.44, "B2GP-PLYP-D3(BJ)": 2.57, "CCSD(T)": 2.52}, {"member": "e⁻ + Si2H6 → Si2H5⁻ + H", "ωB97M-V": 1.91, "PBE0-D3(BJ)": 1.84, "r²SCAN-D4": 1.87, "B2GP-PLYP-D3(BJ)": 2.01, "CCSD(T)": 1.95}, {"member": "e⁻ + Si3H8 → SiH(SiH3)2⁻ + H", "ωB97M-V": 1.45, "PBE0-D3(BJ)": 1.39, "r²SCAN-D4": 1.41, "B2GP-PLYP-D3(BJ)": 1.53, "CCSD(T)": 1.5}, {"member": "e⁻ + i-Si4H10 → Si(SiH3)3⁻ + H", "ωB97M-V": 1.05, "PBE0-D3(BJ)": 1.0, "r²SCAN-D4": 1.03, "B2GP-PLYP-D3(BJ)": 1.11, "CCSD(T)": 1.11}], "agreement": {"margin": 0.05, "all methods": {"on_each_member's_sign": {"agree": 4, "disagree": 0}, "on_each_pair's_order": {"agree": 6, "disagree": 0}}, "PBE0-D3(BJ) against ωB97M-V": {"on_each_member's_sign": {"agree": 4, "disagree": 0}, "on_each_pair's_order": {"agree": 6, "disagree": 0}, "mean_difference": -0.065, "mean_absolute_difference_as_percent_of_the_mean_size": 3.8, "mean_absolute_difference_in_changes_between_members_as_percent_of_their_mean_size": 2.1}, "r²SCAN-D4 against ωB97M-V": {"on_each_member's_sign": {"agree": 4, "disagree": 0}, "on_each_pair's_order": {"agree": 6, "disagree": 0}, "mean_difference": -0.0325, "mean_absolute_difference_as_percent_of_the_mean_size": 1.9, "mean_absolute_difference_in_changes_between_members_as_percent_of_their_mean_size": 1.5}, "B2GP-PLYP-D3(BJ) against ωB97M-V": {"on_each_member's_sign": {"agree": 4, "disagree": 0}, "on_each_pair's_order": {"agree": 6, "disagree": 0}, "mean_difference": 0.085, "mean_absolute_difference_as_percent_of_the_mean_size": 4.9, "mean_absolute_difference_in_changes_between_members_as_percent_of_their_mean_size": 3.0}, "CCSD(T) against ωB97M-V": {"on_each_member's_sign": {"agree": 4, "disagree": 0}, "on_each_pair's_order": {"agree": 6, "disagree": 0}, "mean_difference": 0.05, "mean_absolute_difference_as_percent_of_the_mean_size": 2.9, "mean_absolute_difference_in_changes_between_members_as_percent_of_their_mean_size": 1.3}}}]}